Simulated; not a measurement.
{"formula": "CrFe3Al2", "space_group": "Cmmm", "property": "Bader charges", "method": {"name": "r²SCAN, with Bader's analysis of the density", "program": "our DFT code", "known_error": "In our tests on over 100 crystals, our DFT code's and VASP's mean charges of an element differed by 0.01 e in the median, and by about 0.3 e at most, in perchlorates, where our DFT code's match a calculation with all the electrons."}, "notes": ["Sites are numbered by element in the order of the structure's list, and are given only where an element's atoms differ by 0.05 e or more.", "A Bader charge is not an oxidation state: in a salt it's usually smaller, and in an alloy it also counts how the atoms share the space.", "Our own script averages the atoms' charges, and gives any maximum of the density on a bond between two like atoms of a non-metal or metalloid to those atoms.", "Electrons between the atoms, as in an electride, count as an atom's unless the density has a maximum there.", "The remaining notes are on the crystal's structure and ground state.", "r²SCAN puts the magnetic metals Cr, Fe and Co too low in energy beside many of their compounds, so one that has been made can seem unstable, most of all where that element is among its competing phases.", "r²SCAN can give a metal moments that are too large, or that the real one lacks, and can choose the wrong order."], "caution": "The crystal's structure or ground state is in some doubt; see the notes after the results.", "structure": {"cell": {"a": 4.127, "b": 12.405, "c": 5.674}, "sites": [["Cr", "4i", 0, 0.161, 0], ["Fe", "4k", 0, 0, 0.2437], ["Fe", "8n", 0, 0.3287, 0.2361], ["Al", "2b", 0.5, 0, 0], ["Al", "2c", 0.5, 0, 0.5], ["Al", "4j", 0, 0.1653, 0.5]], "relaxed_in": "r²SCAN", "starting_structure": "a calculated one from the Alexandria database"}, "values": {"mean_charges_e": {"Cr": 0.38, "Fe": -1.12, "Al": 1.49}, "charges_of_unlike_sites_e": {"Fe1": -1.44, "Fe2": -0.96, "Al1": 1.67, "Al2": 1.42, "Al3": 1.44}, "mean_basin_volumes_Å3": {"Cr": 10.9, "Fe": 15.8, "Al": 7.2}}, "ground_state": {"method": "r²SCAN", "program": "our DFT code", "energy_above_hull_meV_per_atom": 162, "magnetic_order": "antiferromagnetic"}, "notes_on_the_results": {"notes": ["The remaining notes are on the crystal's structure and ground state.", "In its magnetic order, a distortion strains the crystal by up to 1.5% and shifts atoms by up to 0.02 Å, which is averaged out in the structure that is given."]}, "run_times": {"this_property": ["Our DFT code, r²SCAN single point with Bader charges (24 atoms, 288 k-points, spin-polarised): 4.2 min on 16 vCPUs (AMD EPYC)."]}}